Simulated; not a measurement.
{"formula": "LiErS2", "space_group": "R-3m", "property": "large polarons", "method": {"name": "r²SCAN, by Fröhlich's model and Feynman's solution of it, from the band masses, the Born charges and the vibrations at Γ", "program": "our DFT code", "known_error": "In our tests on six simple semiconductors and halides, the electrons' coupling lay within 20% of the value that follows from measurements in five (listed by Devreese, arXiv:cond-mat/0004497) and was half of it in CuCl (whose measured phonon we took from memory), and holes, edges of d or f bands and compounds of Pb, Bi or Po weren't tested; none of those tests used our PAW files with 4f in the core."}, "notes": ["With 4f held in the core, the band edges are those of the other electrons, and the real crystal may have a 4f level between them.", "Masses are in electron masses, at the polar phonons' energy from each band edge, and α is the Fröhlich coupling. The model leaves out short-range forces, which can trap a carrier whatever its α.", "Here k is in the reciprocal vectors of the cell that is given.", "The remaining notes are on the crystal's structure and ground state.", "Er is calculated as trivalent, with its 4f electrons held in the core, so their moment and levels are left out. Its PAW file is pslibrary's, regenerated with an added f projector that was set by agreement with VASP.", "The gap in r²SCAN is usually too narrow, but the 4f levels that are left out, above all Pr's and Tb's, can really lie inside a wide gap, and make the real one narrower still."], "caution": "The crystal's structure or ground state is in some doubt; see the notes after the results.", "values": {"electron_frohlich_coupling": 1.69, "electron_polaron_binding_meV": 74, "electron_polaron_mass_m_e": 0.66, "hole_frohlich_coupling": 2.8, "hole_polaron_binding_meV": 125, "hole_polaron_mass_m_e": 2.2, "mean_longitudinal_polar_phonon_meV": 43}, "structure": {"cell": {"a": 3.865, "c": 18.463}, "sites": [["Li", "3a", 0, 0, 0], ["Er", "3b", 0, 0, 0.5], ["S", "6c", 0, 0, 0.2493]], "relaxed_in": "r²SCAN", "starting_structure": "a calculated one from the Materials Project"}, "ground_state": {"method": "r²SCAN", "program": "our DFT code", "energy_above_hull_meV_per_atom": 0, "magnetic_order_without_4f_moments": "none"}, "notes_on_the_results": {"notes": ["ε∞ is 5.32 and ε₀ is 18.0, and 1/ε∞ − 1/ε₀, as a mean over directions, is 0.133. The longitudinal polar modes that screen most lie at about 44 meV.", "Electrons, at the zone-boundary point k = (0, 0.5, 1): the conductivity mass is 0.46, and α uses ⟨√m⟩² = 0.51. Summed over the polar modes, α is 1.69, and with a mean phonon of 43 meV the length √(ħ/2mω) is 13.2 Å. The polaron is bound by 74.3 meV, and its mass is 0.66. With the band's anisotropy, the coupling adds to the polaron's mass, to first order, as α = 1.93 would in a round band. By direction and band, the masses run from about 0.30 to 1.6 or more, so one mass stands for them only roughly.", "Holes, at a point near k = (0.04, 0.03, 0): the conductivity mass is 0.94, and α uses ⟨√m⟩² = 1.4. Summed over the polar modes, α is 2.80, and with a mean phonon of 43 meV the length √(ħ/2mω) is 7.8 Å. The polaron is bound by 125 meV, and its mass is 2.2. With the band's anisotropy, the coupling adds to the polaron's mass, to first order, as α = 4.07 would in a round band. By direction and band, the masses run from about 0.37 to 5.0 or more, so one mass stands for them only roughly.", "Each band within 0.12 eV of an edge is calculated out to 0.4 Å⁻¹ from it, and interpolated smoothly between the calculated directions. The conductivity mass is from the carriers' mean squared speed in those bands, by Boltzmann's weights. Their kT is set to two fifths of the phonons' energy, so that a parabolic band's current would be carried at that energy.", "For the coupling and the range of masses, a band is taken as a parabola in each direction, which understates α and the polaron's mass where it flattens further out. Where it doesn't reach the phonons' energy, the parabola is fitted where it comes nearest to that, and is rough. In the coupling, a split-off band counts by its Boltzmann factor at 300 K, or is left out if it's over 0.04 eV away and flat in some direction. A polaron's mass is the conductivity mass times the factor that Feynman's whole solution gives for the ellipsoid that best fits its band.", "The remaining notes are on the crystal's structure and ground state.", "Only estimates put some other structures of this formula higher, so one may still be lower. They rest partly on a stored DFT result in VASP's r²SCAN, shifted by a fit to the scale of our DFT code's r²SCAN, and partly on a structure that a learned potential relaxed, and DFT didn't."]}, "run_times": {"this_property": ["Our DFT code, r²SCAN DFPT Γ-point phonons, permittivity and Born charges with their ground state (4 atoms, 108 k-points, 864-point k-mesh for the field's response in a reduced basis, 1,176-point k-mesh for the sum of the electric susceptibility): 65 s on 4 vCPUs (AMD EPYC).", "Our DFT code, r²SCAN single point with band energies, 3 runs (4 atoms, 108 k-points): from 4 s (bands at 1 k-point) to 7 s (bands at 393 k-points) on 4 vCPUs (Intel Xeon), summing to 16 s.", "Together these used 5.4 vCPU-minutes."]}}